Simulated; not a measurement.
{"formula": "KLiBe2As2", "space_group": "P-3m1", "property": "orbital make-up of the electronic states", "method": {"name": "r²SCAN, with Löwdin's projections of the states", "program": "our DFT code", "known_error": "In our tests on 61 crystals, our DFT code and VASP agreed within 0.05 eV on a centre and 1 point on a share nine times in ten, but another choice of orbitals often changes a share by 10 to 60% of itself, and typically moves a centre by 0.1 eV, or by 0.3 for an early metal's d and 0.7 for a metal's p."}, "notes": ["Our DFT code projects the states on free atoms' orbitals, made orthogonal by Löwdin's method, and our own script averages over energy, so counts and shares are approximate.", "A shell's centre is the mean energy of the middle 80% of its filled states, over all its element's atoms, and its marks are the means around their 10% and 90% points. Its count includes its share of the bonds, so a formally empty shell has one too.", "Energies are from the valence-band top, and states are counted down to −17 eV. A shell may have gaps between its marks, so its centre is a mean and needn't be a level. Weight in a distant band can pull a mark far out, and the centre too.", "The shares of the highest filled and the lowest empty state are means over any states that are degenerate with them. Those within 0.3 eV can differ, since a flatter band nearby can outweigh that state.", "The remaining notes are on the crystal's structure and ground state.", "The gap in r²SCAN is typically 20 to 30% too narrow, by our tests."], "caution": "Some of these results are doubtful; see the notes after them.", "structure": {"cell": {"a": 3.821, "c": 8.947}, "sites": [["K", "1a", 0, 0, 0], ["Li", "1b", 0, 0, 0.5], ["Be", "2d", "1/3", "2/3", 0.3023], ["As", "2d", "1/3", "2/3", 0.7094]], "relaxed_in": "r²SCAN", "starting_structure": "a calculated one from the Alexandria database"}, "values": {"filled_shells": {"K 3p": {"electrons_per_atom": 6.0, "centre_eV": -14.58, "lower_mark_eV": -14.8, "upper_mark_eV": -14.5}, "As 4s": {"electrons_per_atom": 1.3, "centre_eV": -10.44, "lower_mark_eV": -11.1, "upper_mark_eV": -8.4}, "As 4p": {"electrons_per_atom": 4.0, "centre_eV": -2.25, "lower_mark_eV": -4.5, "upper_mark_eV": -0.6}}, "shares_within_0.3_eV_of_the_valence_band_top_percent": {"As 4p": 74, "the rest": 26}, "shares_within_0.3_eV_of_the_conduction_band_bottom_percent": {"As 4p": 3, "As 4s": 1, "the rest": 96}, "shares_of_the_highest_filled_state_percent": {"As 4p": 76, "the rest": 24}, "shares_of_the_lowest_empty_state_percent": {"As 4s": 1, "As 4p": 1, "the rest": 98}}, "ground_state": {"method": "r²SCAN", "program": "our DFT code", "energy_above_hull_meV_per_atom": 25, "magnetic_order": "none"}, "notes_on_the_results": {"notes": ["The highest energy at which K 3p holds most of the states is −14.41 eV, and the next band begins 2.80 eV above that.", "The rest of the states lies in shells that aren't named, such as most elements' outer s, or in no orbital, as between the atoms. At the conduction-band bottom it is so large that the named shells are a poor description. Most metals' empty p shells aren't projected on, so their neighbours' counts and shares take in part of that weight."]}, "run_times": {"this_property": ["Our DFT code, r²SCAN single point with density of states (6 atoms, 192 k-points, 2,023-point k-mesh for the density of states): 22 s on 4 vCPUs (Intel Xeon)."]}}